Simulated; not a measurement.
{"formula": "LaS2", "space_group": "Pnma", "property": "point defect", "of": {"defect": "O on S's site", "site": ["S", "8d", 0.1255, 0.5672, 0.2378]}, "method": {"name": "r²SCAN supercell at one k-point, searched from several starting structures in PBEsol, corrected for its size, and set against HSE06's band edges", "program": "VASP 6.6.1, with our DFT code for the band edges and the permittivity, and pydefect 0.10.1 for the correction", "known_error": "This sort of defect wasn't checked systematically, but donors' levels deeper than 0.1 eV were 0.4 eV from measured ones on average, and anion vacancies' 0.6 eV, and localised holes were up to 0.8 eV too deep; formation energies were 0.5 eV off for Schottky and Frenkel pairs, nearly all in halides, and a like calculation of neutral oxygen vacancies was 0.8 eV off."}, "notes": ["O₂ is taken as no richer than at 1000 K and 1 bar, and all else is at 0 K."], "caution": "Some of these results are doubtful; see the notes after them.", "structure": {"cell": {"a": 8.185, "b": 16.42, "c": 4.165}, "sites": [["La", "8d", 0.1301, 0.1116, 0.2161], ["S", "4c", 0.0995, 0.25, 0.6591], ["S", "4c", 0.3939, 0.25, 0.1432], ["S", "8d", 0.1255, 0.5672, 0.2378]], "relaxed_in": "r²SCAN", "starting_structure": "a calculated one from the Materials Project"}, "values": {"host_band_gap_eV": 1.3, "stable_charges": [1, 0], "transition_levels": [{"charges": "+1/0", "above_valence_band_eV": 0.1, "below_conduction_band_eV": 1.21}], "formation_energy_with_fermi_level_at_valence_band_top_eV": {"+2": 1.94, "+1": 1.21, "0": 1.31}, "formation_energy_with_fermi_level_in_mid_gap_eV": 1.31, "growth_for_these_energies": {"favours_the_defect": "most", "chemical_potentials_from_elements_at_0_K_eV": {"O": -2.33, "S": -0.08}, "in_equilibrium_with": ["solid LaOS from the Materials Project"]}, "unpaired_electrons": {"+1": 1, "0": 0}}, "ground_state": {"method": "r²SCAN", "program": "our DFT code", "energy_above_hull_meV_per_atom": 0, "magnetic_order": "none"}, "notes_on_the_results": {"notes": ["Charges from +2 to −2 were calculated, in a supercell of 96 atoms whose images lie 11.7 Å apart. There, at one mean-value k-point, away from Γ, VASP relaxed 18 defect structures with PBEsol, and then, with r²SCAN, the best at each charge that the defect held. A relaxation stops, often at its first step in the second functional, once it is predicted to gain under 4 meV more in the first or 8 meV in the second, and that gain is counted. One that runs out of steps may have up to 50 meV left. The size correction (after Kumagai and Oba) uses a static permittivity of 16.3 to 19.6 by axis. Of three sites it is on the one that is lowest at a charge of 0, by 0.02 and 0.16 eV in PBEsol. Its other charges were started only there, and on another site its levels may differ.", "Aligned by the mean electrostatic potential, HSE06's valence-band top lies 0.34 eV below r²SCAN's, and its conduction-band bottom 0.03 eV above r²SCAN's, whose gap is 0.93 eV with the supercell's settings. Unless it is said below, a deep level stays put while those edges move, so its depth changes by that edge's shift.", "At the level (+1/0) the hole is localised on and around one S (one with 4 La and 1 S neighbours). Its energy is taken from the orbital that it empties, in the distorted cell with that orbital filled, since r²SCAN would spread it out, and moves with the valence-band top from r²SCAN to HSE06. In our tests holes that spread this far over their neighbours came out 0.2 to 0.3 eV too deep in a cell of the usual size.", "At a charge of 0, it has 3 La at 2.37 to 2.43 Å, where S had 5 La at 2.91 to 3.18 Å and 2 S at 3.45 to 3.55 Å (of which 2 La are now 3.52 to 3.93 Å away and 2 S are now 3.80 to 3.89 Å away), and lies 0.7 Å off the site. At a charge of +1 the defect has the localised hole. 26% of its orbital is on one S, with 38% in all on three more S nearby. The first S's bond to S, of 2.09 Å, shortens by 0.06 Å, and its 4 bonds to La, of 3.05 to 3.25 Å, lengthen by between 0.00 and 0.14 Å.", "At a charge of +2 it or the atoms near it can rearrange, but the best such structure that was found misses being stable by 0.72 eV where it comes nearest: it has 2 S at 1.65 to 2.94 Å and 4 La at 2.80 to 3.22 Å, where S had 5 La at 2.91 to 3.18 Å and 2 S at 3.45 to 3.55 Å (of which 1 La is now 3.91 Å away), and lies 0.8 Å off the site, and one S atom has moved 1.1 Å towards the defect's site.", "Much of the conduction-band bottom lies on La, whose 4f levels r²SCAN misplaces, so the defect's levels are less sure than usual.", "These further numbers aren't settled. The distortion that traps the hole costs 0.37 eV, so that its light would peak at 0.84 eV.", "At a charge of +1 the hole is no deeper than so loose a carrier can come out too deep, so it may not be localised at all. The level (+1/0) lies so near the valence-band top that the charge +1 may not be stable. An electron that might trap itself beside it wasn't sought. Only the nearest neighbours are listed, so longer bonds may be left out.", "The remaining notes are on the crystal's structure and ground state.", "The crystal's relaxation began in space group Pna2_1 with 24 atoms in the primitive cell, and ended within 0.03 Å of the higher symmetry of space group Pnma.", "At its size, the gap in r²SCAN is typically 20 to 40% too narrow, by our tests, and can be under half the real one."]}, "run_times": {"this_property": ["Our DFT code, r²SCAN single point (24 atoms, 16 k-points): 20 s on 4 vCPUs (AMD EPYC).", "Our DFT code, HSE06 single point with band energies (24 atoms, 30 k-points, bands at 1 k-point): 3.4 min on 32 vCPUs (AMD EPYC).", "Our DFT code, r²SCAN single point with band energies (24 atoms, 32 k-points, bands at 4 k-points): 36 s on 4 vCPUs (AMD EPYC).", "Our DFT code, r²SCAN DFPT Γ-point phonons, permittivity and Born charges with their ground state (24 atoms, 40 k-points, further k-points of its own for the field's response): 2.6 min on 16 vCPUs (AMD EPYC).", "pydefect, finite-size charge corrections, 25 runs: 2 to 7 s each on 4 vCPUs (AMD EPYC), summing to 86 s.", "Its runs, timed or not, include those on the perfect crystal, and any on an element, but not those behind its hull of competing phases."]}}